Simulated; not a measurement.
{"series": "As on Ga's site in α-Ga2O3, at each charge, as a scatterer of heat", "what_changes": "the charge", "about": "These values are gathered from the members' own records, and the series may have further members that aren't given here. A pair of members is compared in the methods that have both. The methods disagree on it if two put it in opposite orders, each by more than any stated margin, and it's otherwise too close to tell if one is within that margin. Signs are counted likewise. A percentage is null where the mean size is within the margin. Agreement between methods doesn't show that they're right.", "quantities": [{"quantity": "the thermal resistivity that 1e20 defects per cm³ add at 300 K, in m K/kW", "methods_and_checks": ["Each value is from VASP's force constants in that method, our T-matrix for one defect, and phono3py's Boltzmann equation, with our own sum over the three lowest branches. HSE06 and PBEsol take part of their force constants from r²SCAN, so the three aren't independent. Scattering by free carriers is left out, and for dopants that give them the measured added resistivity is typically four times r²SCAN's. For other impurities r²SCAN's is typically off by a factor of 1.6, either way. Both missed our pass mark of 1.5. Defects nearly always lower the conductivity, so the tally of signs says little here."], "members": [{"member": "a charge of +2", "r²SCAN": 3.85, "HSE06": 4.32, "PBEsol": 3.8}, {"member": "a charge of 0", "r²SCAN": 9.65, "HSE06": 12.3, "PBEsol": 5.37}], "agreement": {"all methods": {"on_each_member's_sign": {"agree": 2, "disagree": 0}, "on_each_pair's_order": {"agree": 1, "disagree": 0}}, "HSE06 against r²SCAN": {"on_each_member's_sign": {"agree": 2, "disagree": 0}, "on_each_pair's_order": {"agree": 1, "disagree": 0}, "mean_difference": 1.56, "mean_absolute_difference_as_percent_of_the_mean_size": 23.1, "mean_absolute_difference_in_changes_between_members_as_percent_of_their_mean_size": 37.6}, "PBEsol against r²SCAN": {"on_each_member's_sign": {"agree": 2, "disagree": 0}, "on_each_pair's_order": {"agree": 1, "disagree": 0}, "mean_difference": -2.17, "mean_absolute_difference_as_percent_of_the_mean_size": 32.1, "mean_absolute_difference_in_changes_between_members_as_percent_of_their_mean_size": 72.9}}}, {"quantity": "the fall in the conductivity, as a mean over directions, at 300 K with 1e20 defects per cm³, in per cent", "methods_and_checks": ["Each value is from VASP's force constants in that method, our T-matrix for one defect, and phono3py's Boltzmann equation, with our own sum over the three lowest branches. HSE06 and PBEsol take part of their force constants from r²SCAN, so the three aren't independent. Scattering by free carriers is left out, and for dopants that give them the measured added resistivity is typically four times r²SCAN's. For other impurities r²SCAN's is typically off by a factor of 1.6, either way. Both missed our pass mark of 1.5. Defects nearly always lower the conductivity, so the tally of signs says little here."], "members": [{"member": "a charge of +2", "r²SCAN": 5.9, "HSE06": 5.9, "PBEsol": 5.4}, {"member": "a charge of 0", "r²SCAN": 13.5, "HSE06": 15.1, "PBEsol": 7.5}], "agreement": {"margin": 1.0, "all methods": {"on_each_member's_sign": {"agree": 2, "disagree": 0}, "on_each_pair's_order": {"agree": 1, "disagree": 0}}, "HSE06 against r²SCAN": {"on_each_member's_sign": {"agree": 2, "disagree": 0}, "on_each_pair's_order": {"agree": 1, "disagree": 0}, "mean_difference": 0.8, "mean_absolute_difference_as_percent_of_the_mean_size": 8.2, "mean_absolute_difference_in_changes_between_members_as_percent_of_their_mean_size": 21.1}, "PBEsol against r²SCAN": {"on_each_member's_sign": {"agree": 2, "disagree": 0}, "on_each_pair's_order": {"agree": 1, "disagree": 0}, "mean_difference": -3.25, "mean_absolute_difference_as_percent_of_the_mean_size": 33.5, "mean_absolute_difference_in_changes_between_members_as_percent_of_their_mean_size": 72.4}}}, {"quantity": "the guest's mean stiffness against being moved alone, as a change in per cent from that of the atom that it replaces", "methods_and_checks": ["Each value is from VASP's force constants in that method, our T-matrix for one defect, and phono3py's Boltzmann equation, with our own sum over the three lowest branches. HSE06 and PBEsol take part of their force constants from r²SCAN, so the three aren't independent. Scattering by free carriers is left out, and for dopants that give them the measured added resistivity is typically four times r²SCAN's. For other impurities r²SCAN's is typically off by a factor of 1.6, either way. Both missed our pass mark of 1.5."], "members": [{"member": "a charge of +2", "r²SCAN": 85.0, "HSE06": 102.0, "PBEsol": 90.0}, {"member": "a charge of 0", "r²SCAN": -23.0, "HSE06": -15.0, "PBEsol": -14.0}], "agreement": {"margin": 2.0, "all methods": {"on_each_member's_sign": {"agree": 2, "disagree": 0}, "on_each_pair's_order": {"agree": 1, "disagree": 0}}, "HSE06 against r²SCAN": {"on_each_member's_sign": {"agree": 2, "disagree": 0}, "on_each_pair's_order": {"agree": 1, "disagree": 0}, "mean_difference": 12.5, "mean_absolute_difference_as_percent_of_the_mean_size": 23.1, "mean_absolute_difference_in_changes_between_members_as_percent_of_their_mean_size": 8.3}, "PBEsol against r²SCAN": {"on_each_member's_sign": {"agree": 2, "disagree": 0}, "on_each_pair's_order": {"agree": 1, "disagree": 0}, "mean_difference": 7.0, "mean_absolute_difference_as_percent_of_the_mean_size": 13.0, "mean_absolute_difference_in_changes_between_members_as_percent_of_their_mean_size": 3.7}}}]}